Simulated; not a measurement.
{"formula": "Zn3Al2Te6", "space_group": "R3", "property": "Seebeck coefficient against doping and temperature", "of": {"carriers": "electrons"}, "method": {"name": "Boltzmann equation at a constant relaxation time, on r²SCAN's bands with spin–orbit coupling and without rVV10", "program": "The DFT code and BoltzTraP2 26.3.1", "known_error": "In our only tests with gaps over 1 eV in r²SCAN, on three oxides and TiCoSb, whose gaps reach 2.2 eV, it fell short of all 14 measured coefficients, typically by a third."}, "notes": ["BoltzTraP2 interpolated the bands from 422 k-points that symmetry leaves distinct, and misses further points near the edges by about 3 meV.", "Each mass is that of one parabolic band with as many electrons and the same conductivity or Seebeck coefficient.", "The values without an axis are for grains of all orientations side by side.", "While one sign of carrier conducts, the coefficient depends on how the relaxation time changes with energy, and not on its length. The second set of values has scattering in proportion to the density of states, which in doped crystals missed measurements by more, nearly always falling short, and sometimes had the wrong sign.", "The highest power factor is sought among the dopings of 10¹⁷ to 10²¹ per cm³ that give the coefficient the carriers' own sign, and leave the Fermi level within 0.5 eV of the gap.", "Doping only moves the Fermi level in the static crystal's bands, which is crude at 10²¹ per cm³. Phonon drag and polarons are left out, and whether the crystal can be so doped or so heated isn't calculated.", "The remaining notes are on the crystal's structure and ground state.", "The gap in r²SCAN+rVV10 is typically 20 to 30% too narrow, by our tests.", "With spin–orbit coupling a gap in r²SCAN+rVV10 is usually too narrow, so it needn't be nearer the real one than the gap without."], "caution": "Some of these results are doubtful; see the notes after them.", "values": {"net_doping_per_cm3": [1e+18, 1e+19, 1e+20, 1e+21], "seebeck_coefficient_microvolt_per_K": {"300 K": [-626, -430, -243, -81], "600 K": [-714, -516, -319, -130], "900 K": [-754, -556, -358, -164]}, "seebeck_coefficient_with_scattering_by_density_of_states_microvolt_per_K": {"300 K": [-514, -319, -154, -83], "600 K": [-662, -464, -275, -120], "900 K": [-722, -524, -328, -146]}, "seebeck_coefficient_by_axis_microvolt_per_K": {"a": {"300 K": [-647, -450, -262, -91], "600 K": [-728, -530, -333, -138], "900 K": [-762, -564, -366, -168]}, "c": {"300 K": [-585, -388, -200, -33], "600 K": [-665, -466, -270, -89], "900 K": [-715, -517, -320, -140]}}, "conductivity_over_relaxation_time_1e18_per_ohm_m_s": {"300 K": [0.055, 0.55, 5.3, 44], "600 K": [0.046, 0.46, 4.6, 42], "900 K": [0.043, 0.42, 4.2, 40]}, "conductivity_over_relaxation_time_by_axis_1e18_per_ohm_m_s": {"a": {"300 K": [0.056, 0.56, 5.5, 54], "600 K": [0.054, 0.54, 5.4, 53], "900 K": [0.052, 0.52, 5.2, 51]}, "c": {"300 K": [0.054, 0.54, 4.8, 23], "600 K": [0.031, 0.31, 3.0, 19], "900 K": [0.023, 0.23, 2.2, 17]}}, "undoped_seebeck_coefficient_microvolt_per_K": {"900 K": -217}, "undoped_seebeck_coefficient_with_scattering_by_density_of_states_microvolt_per_K": {"900 K": 481}, "undoped_seebeck_coefficient_by_axis_microvolt_per_K": {"a": {"900 K": -464}, "c": {"900 K": 356}}, "undoped_conductivity_over_relaxation_time_1e18_per_ohm_m_s": {"900 K": 0.00011}, "undoped_conductivity_over_relaxation_time_by_axis_1e18_per_ohm_m_s": {"a": {"900 K": 0.00012}, "c": {"900 K": 0.0001}}, "undoped_carriers_of_each_sign_per_cm3": {"900 K": 1500000000000000.0}, "fermi_level_above_the_conduction_band_bottom_eV": {"300 K": [-0.11, -0.05, 0.01, 0.12], "600 K": [-0.29, -0.18, -0.05, 0.1], "900 K": [-0.5, -0.32, -0.13, 0.08]}, "conductivity_mass_in_electron_masses": {"300 K": [0.51, 0.51, 0.53, 0.64], "600 K": [0.61, 0.61, 0.62, 0.67], "900 K": [0.66, 0.66, 0.67, 0.71]}, "seebeck_mass_in_electron_masses": {"300 K": [2.8, 2.8, 3.0, 2.8], "600 K": [2.8, 2.8, 2.8, 2.5], "900 K": [2.5, 2.5, 2.5, 2.3]}, "highest_power_factor_over_relaxation_time_1e10_W_per_m_K2_s": {"300 K": 40, "600 K": 76, "900 K": 110}, "doping_at_that_power_factor_per_cm3": {"300 K": 4e+20, "600 K": 6e+20, "900 K": 9e+20}, "seebeck_coefficient_at_that_power_factor_microvolt_per_K": {"300 K": -150, "600 K": -170, "900 K": -173}, "gap_of_these_bands_eV": 1.9}, "structure": {"cell": {"a": 7.369, "c": 20.896}, "sites": [["Zn", "9b", 0.0055, 0.3155, 0], ["Al", "3a", 0, 0, 0.1639], ["Al", "3a", 0, 0, 0.4994], ["Te", "3a", 0, 0, 0.2908], ["Te", "3a", 0, 0, 0.6264], ["Te", "3a", 0, 0, 0.9464], ["Te", "9b", 0.0126, 0.3449, 0.4595]], "relaxed_in": "r²SCAN+rVV10", "starting_structure": "a calculated one, made by putting other elements into a structure from the Materials Project or the Crystallography Open Database and relaxing it with the learned potential PET-OMat"}, "ground_state": {"method": "r²SCAN+rVV10", "program": "dft", "energy_above_hull_meV_per_atom": 19, "magnetic_order": "none"}, "notes_on_the_results": {"notes": ["The bands have a gap of 1.90 eV, against a gap of 2.18 eV without spin–orbit coupling.", "Within 0.3 eV of their bottom, the conduction bands have minima at a point near k = (0.53, −0.07, 0.1) (6 valleys), at Γ (one valley, 0.06 eV higher), at Γ (one valley, 0.12 eV higher), at a point near k = (0.28, 0.35, 0.03) (6 valleys, in one spin–orbit branch, 0.12 eV higher) and further off at other points. Here k is in the reciprocal axes of the conventional cell. Valleys with a barrier of under 15 meV between them count as one. Where the coupling parts the spins, a valley that is named for a point may lie beside it.", "The undoped values hang on the gap, and the coefficient above all on the assumption that electrons and holes have the same relaxation time. At 900 K the two sets disagree even in its sign, so the bands alone don't settle it. At 900 K they hold only for a perfect crystal, since a real one's defects can outnumber so few carriers. At 900 K the coefficient can be tens of μV/K off, since the sums count no state over 18 kT from the Fermi level. At 300 and 600 K the gap is too wide for the sums to give them."]}, "run_times": {"this_property": ["r²SCAN single point, 2 runs (11 atoms): 10 s (3×3×3 k-mesh) and 20 s (5×5×5 k-mesh) on 4 vCPUs (AMD EPYC).", "r²SCAN single point with band energies, 3 runs (11 atoms, 3×3×3 k-mesh): from 16 s (bands at 18 k-points) to 32 s (bands at 50 k-points) on 4 vCPUs (AMD EPYC), summing to 64 s.", "r²SCAN+SOC single point with band energies, 4 runs (11 atoms, 3×3×3 k-mesh): from 5 s (bands at 3 k-points) to 2.1 min (bands at 170 k-points) on 16 vCPUs, summing to 3.7 min.", "BoltzTraP2, band interpolation and Boltzmann transport (11 atoms, 18 bands, 422 irreducible k-points): 18 s on 4 vCPUs (Intel Xeon).", "BoltzTraP2, band interpolation and search for valleys (11 atoms, 18 bands, 422 irreducible k-points): 13 s on 4 vCPUs (Intel Xeon).", "Together these used 67 vCPU-minutes."]}}